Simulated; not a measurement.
{"formula": "ScNi2Ga3", "space_group": "P6/mmm", "property": "relaxed structure and formation energy", "method": {"name": "r²SCAN", "program": "dft", "known_error": "On alloys and other crystals with few anions or none in our tests, it missed measured formation enthalpies by 0.05 eV per atom and volumes by 1.5% on average. Its competing phases and elements may have used any of our builds. Put on one zero, their energies agreed within 0.13 meV per atom in nine of ten, but about one magnetic run in fifty ended in another state."}, "notes": ["A learned potential took the relaxation's first steps, and DFT finished it. No distortion of lower symmetry was looked for, except any that an order of spins or orbitals brings, so the crystal may be unstable against one.", "The hull is built from a list of measured and predicted phases of these elements, in the same method. Most of those were relaxed by a learned potential and then loosely by DFT, which in a few left the potential's cell as it was.", "In our tests the cohesive energies of 22 transition metals missed by 0.4 eV per atom on average, and a compound carries its elements' errors in proportion.", "The states at the Fermi level are averaged over about 0.1 eV.", "The formation energy is relative to hcp Sc (ferromagnetic in r²SCAN, unlike the real metal; the moments lower that metal by about 40 meV per Sc atom), ferromagnetic fcc Ni and α-Ga.", "Our list of phases has no other structure of this formula, so none was compared."], "values": {"formation_energy_eV_per_atom": -0.525, "energy_above_hull_meV_per_atom": 67, "cohesive_energy_eV_per_atom": 4.17, "band_gap_eV": 0.0, "states_at_fermi_level_per_eV_per_atom": 0.41, "unenhanced_sommerfeld_coefficient_mJ_per_K2_per_mol_of_atoms": 0.96, "density_g_per_cm3": 7.08, "volume_Å3_per_atom": 14.53, "magnetic_order": "none", "dimensions_of_bonding": 3, "is_polar": false, "nearest_neighbours_Å": {"Ni–Ga": 2.45, "Sc–Ni": 2.92}, "neighbours": {"Sc": "6 Ni at 2.92 Å and 12 Ga at 3.20 Å", "Ni": "6 Ga at 2.45 Å, 3 Sc at 2.92 Å and 3 Ni at 2.92 Å", "Ga": "4 Ni at 2.45 Å, 4 Ga at 2.53 Å and 4 Sc at 3.20 Å [icosahedron]"}, "shortest_distances_of_other_pairs_Å": {"Sc–Sc": 3.93}, "lowest_mixture_of_other_formulas": [{"formula": "ScNiGa2", "space_group": "Cmcm", "share_of_atoms": 0.556, "formation_energy_eV_per_atom": -0.686, "structure_is_from": "the Materials Project"}, {"formula": "Ni2Ga3", "space_group": "P-3m1", "share_of_atoms": 0.278, "formation_energy_eV_per_atom": -0.426, "structure_is_from": "the Materials Project"}, {"formula": "ScNi3Ga2", "space_group": "P6_3/mmc", "share_of_atoms": 0.167, "formation_energy_eV_per_atom": -0.555, "structure_is_from": "OQMD"}], "energy_above_that_mixture_meV_per_atom": 67}, "structure": {"cell": {"a": 5.06, "c": 3.932}, "sites": [["Sc", "1a", 0, 0, 0], ["Ni", "2c", "1/3", "2/3", 0], ["Ga", "3g", 0.5, 0, 0.5]], "relaxed_in": "r²SCAN", "before_relaxation": {"source": "a calculated one from the Alexandria database", "space_group": "P6/mmm", "cell": {"a": 5.134, "c": 3.955}, "sites": [["Sc", "1a", 0, 0, 0], ["Ni", "2c", "1/3", "2/3", 0], ["Ga", "3g", 0.5, 0, 0.5]]}}, "notes_on_the_results": {"notes": ["No lower state came from starting with parallel or opposed spins."]}, "run_times": {"relaxation_and_ground_state": ["The learned potential PET-OMat, first guess at the structure, which DFT may not use (6 atoms): 8 s on 4 vCPUs (AMD EPYC).", "r²SCAN single point, 14 runs: from 7 s (6 atoms, 441 k-points, spin-polarised, light settings) to 41 s (12 atoms, 216 k-points, spin-polarised, light settings) on 4 vCPUs (Intel Xeon), summing to 3.5 min.", "r²SCAN relaxation (6 atoms, 640 k-points, 5 steps): 16 s on 4 vCPUs (Intel Xeon).", "r²SCAN single point with band energies (6 atoms, 640 k-points, bands at 213 k-points): 21 s on 4 vCPUs (Intel Xeon).", "Together these used 17 vCPU-minutes."]}}